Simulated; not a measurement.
{"formula": "C16H16N2O", "space_group": "P-1", "property": "effective masses", "method": {"name": "r²SCAN+rVV10 without spin–orbit coupling or phonons, as the bare bands' conductivity masses, averaged over each edge's carriers at 300 K", "program": "The DFT code and BoltzTraP2 26.3.1"}, "notes": ["A carrier's mass is the harmonic mean over directions.", "The distance to the next band is the least at one k-point, among the states within 0.1 eV of the edge.", "A density-of-states mass gives the effective density of states at 300 K, and can lie under the conductivity mass where a band isn't parabolic.", "Coordinates of k are in the reciprocal axes of the conventional cell.", "The remaining notes are on the crystal's structure and ground state.", "In a crystal of molecules, the gap in r²SCAN+rVV10 was typically 35 to 45% narrower than by G₀W₀ in our tests."], "values": {"electron_mass_mₑ": 9.6, "electron_masses_by_direction_mₑ": {"at 5° from [1−10]": 4.9, "at 8° from [10−1]": 13, "at 10° from [111]": 30}, "electron_density_of_states_mass_mₑ": 8.7, "effective_density_of_conduction_states_at_300_K_per_cm3": 6.4e+20, "conduction_bottom_at": "near k = (0.33, 0.4, 0.58)", "distance_to_the_next_conduction_band_eV": 0.16, "hole_mass_mₑ": 8.6, "hole_masses_by_direction_mₑ": {"at 14° from c": 5.6, "at 29° from the normal to the bc plane": 7.5, "at 3° from the normal to the ac plane": 28}, "hole_density_of_states_mass_mₑ": 5.9, "effective_density_of_valence_states_at_300_K_per_cm3": 3.6e+20, "valence_top_at": "zone-boundary point k = (0, 0.5, 0)", "distance_to_the_next_valence_band_eV": 0.19}, "structure": {"cell": {"a": 8.26, "b": 8.521, "c": 9.87, "alpha": 88.21, "beta": 72.92, "gamma": 65.44}, "sites": [["C", "2i", 0.0158, 0.2393, 0.4758], ["C", "2i", 0.0785, 0.1118, 0.8237], ["C", "2i", 0.0823, 0.1385, 0.5792], ["C", "2i", 0.1267, 0.201, 0.334], ["C", "2i", 0.1446, 0.3782, 0.7825], ["C", "2i", 0.1626, 0.2306, 0.8532], ["C", "2i", 0.2137, 0.7092, 0.2284], ["C", "2i", 0.2229, 0.4846, 0.8115], ["C", "2i", 0.2613, 0.9961, 0.5373], ["C", "2i", 0.258, 0.1924, 0.9543], ["C", "2i", 0.3033, 0.0629, 0.2927], ["C", "2i", 0.321, 0.4439, 0.9098], ["C", "2i", 0.3224, 0.8822, 0.6411], ["C", "2i", 0.3388, 0.2973, 0.9814], ["C", "2i", 0.369, 0.9606, 0.3938], ["C", "2i", 0.4844, 0.709, 0.5976], ["H", "2i", 0.0176, 0.899, 0.0771], ["H", "2i", 0.0697, 0.4103, 0.7046], ["H", "2i", 0.076, 0.2803, 0.2544], ["H", "2i", 0.1211, 0.6517, 0.4932], ["H", "2i", 0.2073, 0.6007, 0.758], ["H", "2i", 0.229, 0.5749, 0.2223], ["H", "2i", 0.2896, 0.7226, 0.2975], ["H", "2i", 0.2761, 0.7366, 0.1222], ["H", "2i", 0.2702, 0.0778, 0.0093], ["H", "2i", 0.3906, 0.0338, 0.1827], ["H", "2i", 0.381, 0.5288, 0.9302], ["H", "2i", 0.3857, 0.276, 0.4483], ["H", "2i", 0.4163, 0.2644, 0.058], ["H", "2i", 0.4695, 0.6374, 0.5156], ["H", "2i", 0.5056, 0.8517, 0.3609], ["H", "2i", 0.4951, 0.6359, 0.6894], ["O", "2i", 0.2686, 0.8408, 0.8802], ["N", "2i", 0.0207, 0.8354, 0.2796], ["N", "2i", 0.2309, 0.9318, 0.7774]], "relaxed_in": "r²SCAN+rVV10", "starting_structure": "a measured one from the Crystallography Open Database"}, "ground_state": {"method": "r²SCAN+rVV10", "program": "dft", "energy_above_hull_meV_per_atom": 214, "magnetic_order": "none"}, "notes_on_the_results": {"notes": ["The remaining notes are on the crystal's structure and ground state.", "Its volume ends 6% smaller than in the measured structure from which it began. The calculation leaves out thermal and zero-point expansion."], "on_the_method": {"known_error": "We have no test on crystals of molecules or on bands as narrow as its electrons' and holes', whose masses depend strongly on the functional, and whose real carriers often hop as small polarons."}}, "run_times": {"this_property": ["r²SCAN+rVV10 single point with band energies, 5 runs (70 atoms, 18 k-points): from 12 s (bands at 1 k-point) to 83 s (bands at 320 k-points) on 16 vCPUs, summing to 2.9 min.", "BoltzTraP2, band interpolation and Boltzmann transport (70 atoms, 4 bands, 313 irreducible k-points): 3 s on 4 vCPUs (AMD EPYC).", "Together these used 47 vCPU-minutes."]}}